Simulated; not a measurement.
{"formula": "Ag5GaAl2", "space_group": "Immm", "property": "plasma frequency and Fermi velocity", "method": {"name": "r²SCAN", "program": "The DFT code and BoltzTraP2 26.3.1", "known_error": "In our tests on 28 metals, its plasma frequencies missed the measured ones by 13% in the median and were mostly too high, most of all in the magnets Fe and FeSn, at 1.7 and 2.6 times the measured."}, "notes": ["BoltzTraP2 interpolated the bands from 1781 irreducible k-points. The sums over the Fermi surface are at 300 K, without spin–orbit coupling. The plasma frequency is Drude's, unscreened. All electrons are taken to have one mean free path λ, which isn't calculated. Correlations that make electrons heavier are left out."], "structure": {"cell": {"a": 2.906, "b": 9.019, "c": 10.466}, "sites": [["Ag", "2a", 0, 0, 0], ["Ag", "8l", 0, 0.2749, 0.3651], ["Ga", "2d", 0.5, 0, 0.5], ["Al", "4i", 0, 0, 0.2632]], "relaxed_in": "r²SCAN", "starting_structure": "a calculated one from the Alexandria database"}, "values": {"plasma_frequency_eV": 6.86, "rms_fermi_velocity_1e5_m_per_s": 10.3, "resistivity_times_mean_free_path_1e-16_ohm_m2": 11.5, "lowest_plasma_frequency_eV": 6.28, "highest_plasma_frequency_eV": 7.26, "resistivity_times_mean_free_path_along_best_axis_1e-16_ohm_m2": 10.2, "resistivity_times_mean_free_path_along_worst_axis_1e-16_ohm_m2": 13.2}, "ground_state": {"method": "r²SCAN", "program": "dft", "energy_above_hull_meV_per_atom": 94, "magnetic_order": "none"}, "notes_on_the_results": {"notes": ["The plasma frequency is 7.26 eV along a, 7.00 along c and 6.28 along b, with a root mean square of 6.86. On their own k-mesh, these sums have 0.29 states per eV and atom at the Fermi level.", "The resistivity times λ is 10.2 × 10⁻¹⁶ Ω m² along a, 11.5 along c and 13.2 along b, with a harmonic mean of 11.5."]}, "run_times": {"this_property": ["r²SCAN single point with band energies (8 atoms, 375 k-points, bands at 102 k-points): 24 s on 4 vCPUs (Intel Xeon).", "r²SCAN single point with band energies, 7 runs (8 atoms, 375 k-points): from 4 s (bands at 320 k-points) to 19 s (bands at 890 k-points) on 16 vCPUs, summing to 69 s.", "BoltzTraP2, band interpolation and Boltzmann transport, 4 runs (8 atoms, 4 bands): from 6 s (102 irreducible k-points) to 17 s (1,781 irreducible k-points) on 4 vCPUs (AMD EPYC), summing to 37 s.", "Together these used 22 vCPU-minutes."]}}